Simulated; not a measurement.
{"formula": "Zr6Co2N", "space_group": "P2_1/c", "property": "plasma frequency and Fermi velocity", "method": {"name": "r²SCAN", "program": "The DFT code and BoltzTraP2 26.3.1", "known_error": "In our tests on 28 metals, its plasma frequencies missed the measured ones by 13% in the median and were mostly too high, most of all in the magnets Fe and FeSn, at 1.7 and 2.6 times the measured."}, "notes": ["BoltzTraP2 interpolated the bands from 1328 irreducible k-points. The sums over the Fermi surface are at 300 K, without spin–orbit coupling. The plasma frequency is Drude's, unscreened. All electrons are taken to have one mean free path λ, which isn't calculated. Correlations that make electrons heavier are left out."], "structure": {"cell": {"a": 5.805, "b": 6.263, "c": 10.528, "beta": 121.9}, "sites": [["Zr", "4e", 0.1014, 0.0318, 0.2414], ["Zr", "4e", 0.2419, 0.685, 0.0624], ["Zr", "4e", 0.3784, 0.1822, 0.0659], ["Co", "4e", 0.3146, 0.1026, 0.7559], ["N", "2a", 0, 0, 0]], "relaxed_in": "r²SCAN", "starting_structure": "a calculated one from the Alexandria database"}, "values": {"plasma_frequency_eV": 1.68, "rms_fermi_velocity_1e5_m_per_s": 1.65, "resistivity_times_mean_free_path_1e-16_ohm_m2": 30.8, "lowest_plasma_frequency_eV": 1.5, "highest_plasma_frequency_eV": 1.82, "resistivity_times_mean_free_path_along_best_axis_1e-16_ohm_m2": 25.7, "resistivity_times_mean_free_path_along_worst_axis_1e-16_ohm_m2": 38.0}, "ground_state": {"method": "r²SCAN", "program": "dft", "energy_above_hull_meV_per_atom": 39, "magnetic_order": "none"}, "notes_on_the_results": {"notes": ["The plasma frequency is 1.82 eV along b, 1.71 at 18° from the normal to the ab plane and 1.50 at 18° from a, with a root mean square of 1.68. On their own k-mesh, these sums have 0.72 states per eV and atom at the Fermi level.", "The resistivity times λ is 25.7 × 10⁻¹⁶ Ω m² along b, 31.1 at 18° from the normal to the ab plane and 38.0 at 18° from a, with a harmonic mean of 30.8."]}, "run_times": {"this_property": ["r²SCAN single point with band energies, 8 runs (18 atoms, 140 k-points): from 27 s (bands at 74 k-points) to 2.5 min (bands at 664 k-points) on 16 vCPUs, summing to 11 min.", "BoltzTraP2, band interpolation and Boltzmann transport, 4 runs (18 atoms, 10 bands): from 3 s (74 irreducible k-points) to 9 s (1,328 irreducible k-points) on 4 vCPUs (AMD EPYC), summing to 18 s.", "Together these used 3.1 vCPU-hours."]}}